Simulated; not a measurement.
{"material": "amorphous SiO₂/largely crystalline HfO₂ with an oxide layer of U, at 10.9×10¹⁴ cations/cm²", "family": "thinner and thicker dipole layers between amorphous silica and largely crystalline hafnia", "design": {"dopant": "U", "codopant": null, "share": 50, "cations": 12}, "added_cations_1e14_per_cm2": {"U": 10.88}, "method": "Learned potentials made this structure. NEP89 quenched the two films, and PET-MAD relaxed them, and then, with every mass set to 25 u, melted the middle of the stack at 5000 K, held it at 3200 K for 4.5 ps, cooled it to 1400 K in 9 ps and then to 100 K, and relaxed it. r²SCAN at 500 eV (PAW, Γ point, dipole correction) then relaxed it for up to 12 steps, towards 0.12 eV/Å. Atoms tagged 0 stayed where the potentials put them, and those tagged 2 moved as one body. The undoped stacks' and crystalline oxides' values were calculated beforehand in the DFT code, with the same PAW files. A threshold shift is the vacuum step of a blank, which is the same stack with a layer of HfO₂, less this stack's. The blank's layer has as many cations as this one. What HSE06 adds to the blank is taken from a blank with eight. No cell was tested for whether bonds still join the silica to the hafnia.", "check_against_measurements": "At this dose the method failed its check. With La, Al and Y, mean shifts from the blank were 0.37 V off, where predicting no shift gives 0.29, though the three came out in the measured order. From the stack with no layer, which wasn't the check's zero, they were 0.20 V off. The measured values were interpolated or scaled from other doses, and the other elements and quantities are unchecked at this one. No measured shift was compared for U.", "limits": "There is no silicon channel, gate metal or fixed charge, and the layer was put at the interface by hand. The potentials have no explicit long-range electrostatics. PET-MAD's energies favour large dipoles more than r²SCAN's do, so it probably exaggerates differences between layers. The slab's free faces can set its gap. The melt's height is fixed by an assumed volume for each oxide, which the added thickness mostly repeats.", "note": "This is one small glass. Its step scatters from glass to glass by 0.6 to 1.2 V, depending on the layer, so only the mean of many is a prediction. A state's shares are as the DFT code divides it among the atoms, and another division would give other shares.", "zero_of_the_shifts": "The blank only adds HfO₂ to HfO₂, which should shift nothing, yet its vacuum step lies 0.41 ± 0.05 V from that of the stack with no layer, for an unknown cause. So the zero of these shifts is unsure by about that much, and those from the blank were mostly more negative than the measured ones. This layer's mean shift is negative from the blank and positive from the stack with no layer, so the calculation doesn't show which way it moves a threshold.", "threshold_shift_of_all_cells_V": {"mean": -0.301, "standard_error": 0.068, "cells": 117, "mean_from_the_stack_with_no_layer": 0.096}, "r2SCAN": {"vacuum_step_hafnia_less_silica_eV": -1.13, "slab_gap_eV": 1.32, "highest_filled_state_shares": {"O": 0.95, "Si": 0.0, "Hf": 0.05, "U": 0.0}, "lowest_empty_state_shares": {"O": 0.1, "Si": 0.0, "Hf": 0.0, "U": 0.9}, "threshold_shift_V": -0.341, "largest_force_left_eV_per_angstrom": 0.339, "dopants": {"U": {"effective_coordination_number": 4.74, "oxygen_bond_angstrom": 2.026, "share_of_its_oxygens_on_Si": 0.24, "share_of_its_oxygens_on_Hf": 0.39}}, "Si_O_Si_bridges": 42, "oxygens_on_one_Si": 12, "O_O_bonds": 0}, "structure_from_the_learned_potentials": {"cell_angstrom": [10.5, 10.5, 33.0], "elements": "O O O O O Si Si O Si Si Si O Si Si O O O Si O Si Si O O Si Si Si O O O O O Si O O O O O O O O Si O O O Si O O O O O O O O Si O O O Si Si O Si Si Si O Si O Si O O O O O Hf O O O Hf O Hf O O O O O O O Hf O O O Hf Hf O O O O Hf O O O O O O Hf Hf O Hf O Hf O O Hf O O Hf Hf O O Hf O Hf O Hf O Hf O Hf O O Hf O Hf O O Hf O O O O O O O Hf Hf O U O U U O O O O O O O O O O O U U O O O O O O O O O O O U O O O O U U O O O U O O U U O O U O", "tags": "101011000000111100101101001100010011001110100001010111001011010010110110211222221212112212212221212111111112222111222112211211122212121221211211111111111111111111111111111111111111111111111111", "positions_angstrom": [[0.025, 8.581, 11.493], [6.463, 9.793, 5.454], [9.025, 6.305, 12.036], [7.145, 3.904, 5.834], [6.841, 3.822, 13.166], [10.102, 0.577, 9.323], [5.062, 9.721, 6.292], [4.737, 3.018, 6.378], [2.286, 0.317, 6.371], [1.471, 7.931, 7.64], [6.609, 5.971, 8.727], [3.157, 4.156, 8.108], [2.513, 6.681, 11.481], [10.267, 7.279, 12.437], [1.092, 7.947, 9.182], [4.295, 3.098, 13.252], [5.326, 6.929, 8.352], [5.747, 4.28, 6.569], [6.424, 6.63, 12.77], [3.699, 2.698, 7.567], [1.215, 8.923, 10.452], [3.459, 2.107, 16.445], [3.79, 0.089, 5.735], [5.548, 3.854, 14.108], [8.681, 3.822, 6.402], [6.807, 9.943, 8.721], [8.972, 10.098, 9.952], [4.728, 1.15, 11.155], [4.597, 8.189, 6.182], [6.177, 4.528, 8.12], [0.676, 4.201, 8.746], [5.602, 1.768, 9.932], [8.748, 3.639, 8.022], [8.982, 10.395, 5.514], [2.48, 5.735, 10.161], [6.94, 6.24, 10.3], [1.889, 9.407, 7.083], [8.011, 6.479, 8.006], [9.884, 2.072, 9.931], [6.896, 1.013, 9.233], [2.2, 4.274, 9.486], [4.516, 2.015, 8.786], [2.572, 8.3, 11.139], [9.978, 0.842, 7.731], [9.97, 1.032, 6.115], [5.452, 10.163, 7.831], [8.366, 7.775, 5.692], [1.626, 7.541, 17.212], [2.732, 6.909, 7.388], [6.473, 8.508, 17.606], [0.962, 0.732, 5.507], [3.474, 0.072, 14.028], [6.488, 2.997, 10.624], [4.977, 6.636, 13.43], [9.45, 2.54, 5.755], [2.49, 1.681, 7.245], [2.277, 2.692, 19.583], [7.912, 9.303, 6.033], [7.813, 9.814, 11.099], [6.604, 9.21, 10.122], [9.066, 6.73, 6.746], [7.548, 6.895, 11.67], [4.341, 6.862, 7.043], [4.889, 5.607, 6.138], [3.604, 9.092, 14.68], [9.337, 5.275, 6.064], [9.764, 3.605, 9.27], [4.752, 8.05, 14.195], [0.046, 7.358, 7.076], [2.449, 3.162, 10.648], [9.023, 4.276, 10.512], [7.828, 9.237, 7.666], [9.667, 9.432, 26.006], [3.846, 9.505, 16.262], [9.553, 2.679, 12.861], [0.28, 0.682, 25.727], [6.999, 7.682, 27.097], [5.847, 2.432, 27.536], [4.408, 2.43, 26.017], [3.039, 9.424, 27.479], [9.666, 4.055, 18.373], [0.595, 5.933, 27.542], [5.024, 5.375, 14.473], [5.848, 5.936, 27.536], [0.256, 5.771, 20.068], [9.266, 2.248, 23.814], [6.999, 4.183, 27.102], [3.038, 5.927, 27.49], [8.68, 3.628, 15.514], [0.281, 4.18, 25.73], [9.664, 2.432, 26.009], [2.999, 7.601, 23.407], [3.002, 0.681, 25.532], [5.528, 4.18, 25.721], [3.039, 2.423, 27.495], [4.286, 9.625, 23.864], [9.666, 5.932, 26.005], [1.371, 0.877, 21.734], [0.596, 2.43, 27.546], [9.745, 7.771, 21.953], [1.522, 2.452, 23.679], [3.736, 0.48, 21.563], [1.759, 9.373, 23.356], [2.77, 0.862, 23.428], [10.479, 2.344, 22.265], [0.175, 1.34, 19.384], [5.61, 5.395, 21.862], [5.529, 7.678, 25.711], [4.41, 5.928, 26.016], [3.005, 7.668, 25.531], [8.286, 2.436, 27.474], [8.304, 7.51, 23.439], [1.966, 7.299, 21.562], [1.729, 5.982, 23.696], [1.747, 7.678, 27.116], [1.746, 4.177, 27.122], [8.255, 4.182, 25.518], [1.844, 0.588, 11.925], [0.229, 9.511, 22.055], [8.255, 0.686, 25.517], [6.996, 0.683, 27.1], [9.59, 5.975, 23.804], [8.017, 4.172, 19.756], [8.286, 9.433, 27.467], [3.548, 7.173, 20.104], [0.265, 1.971, 16.62], [0.38, 6.073, 22.219], [3.003, 4.17, 25.538], [0.596, 9.43, 27.544], [4.412, 9.429, 26.008], [4.521, 4.399, 17.56], [1.748, 0.678, 27.118], [1.741, 2.056, 14.302], [0.283, 7.683, 25.722], [2.832, 4.168, 23.406], [5.848, 9.432, 27.53], [8.287, 5.936, 27.469], [8.263, 6.071, 20.458], [8.257, 7.68, 25.515], [4.041, 2.435, 23.844], [8.564, 0.535, 17.627], [5.526, 0.682, 25.715], [8.128, 0.563, 23.43], [2.325, 0.512, 19.825], [8.4, 8.912, 19.811], [1.056, 4.15, 19.585], [5.961, 0.691, 17.068], [0.393, 7.874, 15.739], [4.969, 9.68, 18.109], [3.758, 4.636, 21.718], [7.122, 9.183, 22.947], [2.392, 5.586, 15.369], [1.146, 6.412, 12.346], [1.005, 10.386, 9.742], [9.366, 0.547, 21.842], [9.957, 7.856, 13.938], [4.19, 0.952, 18.846], [7.414, 5.788, 18.107], [7.652, 0.655, 11.954], [5.927, 9.612, 20.022], [5.408, 9.853, 22.018], [8.118, 2.813, 11.798], [10.14, 5.998, 15.958], [5.454, 6.501, 20.198], [0.732, 9.471, 19.99], [1.45, 4.284, 17.3], [9.524, 8.377, 17.535], [4.214, 7.225, 17.974], [6.852, 3.007, 18.487], [1.881, 0.206, 17.799], [2.644, 5.647, 19.148], [4.376, 7.973, 21.922], [4.238, 5.91, 23.877], [5.274, 2.552, 17.42], [9.473, 9.474, 23.89], [2.196, 8.288, 14.615], [6.678, 3.938, 21.18], [3.33, 9.106, 19.517], [7.755, 7.382, 18.977], [3.172, 5.943, 16.968], [7.947, 8.465, 11.947], [1.136, 4.147, 21.919], [5.829, 3.084, 15.468], [10.26, 3.918, 16.288], [3.824, 6.346, 12.346], [6.405, 1.035, 22.514], [1.942, 0.911, 15.889], [9.955, 10.269, 18.47], [0.43, 9.974, 15.753], [9.51, 3.369, 20.84], [3.075, 1.776, 12.399], [6.817, 6.421, 23.033]]}, "structure_after_r2SCAN": {"cell_angstrom": [10.5, 10.5, 33.0], "elements": "O O O O O Si Si O Si Si Si O Si Si O O O Si O Si Si O O Si Si Si O O O O O Si O O O O O O O O Si O O O Si O O O O O O O O Si O O O Si Si O Si Si Si O Si O Si O O O O O Hf O O O Hf O Hf O O O O O O O Hf O O O Hf Hf O O O O Hf O O O O O O Hf Hf O Hf O Hf O O Hf O O Hf Hf O O Hf O Hf O Hf O Hf O Hf O O Hf O Hf O O Hf O O O O O O O Hf Hf O U O U U O O O O O O O O O O O U U O O O O O O O O O O O U O O O O U U O O O U O O U U O O U O", "tags": "101011000000111100101101001100010011001110100001010111001011010010110110211222221212112212212221212111111112222111222112211211122212121221211211111111111111111111111111111111111111111111111111", "positions_angstrom": [[0.067, 8.597, 11.52], [6.463, 9.793, 5.454], [9.05, 6.341, 12.104], [7.145, 3.904, 5.834], [6.894, 3.9, 13.14], [10.11, 0.567, 9.317], [5.062, 9.721, 6.292], [4.737, 3.018, 6.378], [2.286, 0.317, 6.371], [1.471, 7.931, 7.64], [6.609, 5.971, 8.727], [3.157, 4.156, 8.108], [2.525, 6.654, 11.451], [10.315, 7.306, 12.478], [1.081, 7.967, 9.184], [4.356, 3.118, 13.195], [5.326, 6.929, 8.352], [5.747, 4.28, 6.569], [6.426, 6.664, 12.785], [3.699, 2.698, 7.567], [1.243, 8.932, 10.455], [3.612, 2.014, 16.397], [3.79, 0.089, 5.735], [5.583, 3.847, 14.058], [8.681, 3.822, 6.402], [6.807, 9.943, 8.721], [8.992, 10.068, 9.93], [4.847, 1.139, 11.11], [4.597, 8.189, 6.182], [6.177, 4.528, 8.12], [0.676, 4.201, 8.746], [5.67, 1.798, 9.869], [8.748, 3.639, 8.022], [8.982, 10.395, 5.514], [2.444, 5.7, 10.151], [6.972, 6.25, 10.309], [1.889, 9.407, 7.083], [8.011, 6.479, 8.006], [9.875, 2.067, 9.931], [6.943, 1.035, 9.162], [2.198, 4.24, 9.474], [4.516, 2.015, 8.786], [2.6, 8.269, 11.114], [9.978, 0.842, 7.731], [9.97, 1.032, 6.115], [5.452, 10.163, 7.831], [8.366, 7.775, 5.692], [1.701, 7.558, 17.324], [2.732, 6.909, 7.388], [6.722, 8.454, 17.518], [0.962, 0.732, 5.507], [3.985, 0.163, 13.755], [6.526, 3.03, 10.581], [4.954, 6.589, 13.389], [9.45, 2.54, 5.755], [2.49, 1.681, 7.245], [2.814, 2.766, 19.516], [7.912, 9.303, 6.033], [7.844, 9.823, 11.091], [6.597, 9.261, 10.144], [9.066, 6.73, 6.746], [7.568, 6.908, 11.689], [4.341, 6.862, 7.043], [4.889, 5.607, 6.138], [3.792, 9.285, 14.58], [9.337, 5.275, 6.064], [9.773, 3.598, 9.256], [4.603, 7.973, 14.143], [0.046, 7.358, 7.076], [2.468, 3.102, 10.615], [9.07, 4.278, 10.524], [7.828, 9.237, 7.666], [10.099, 9.417, 25.861], [4.144, 9.646, 16.14], [9.532, 2.808, 12.921], [0.712, 0.667, 25.582], [7.431, 7.666, 26.952], [6.28, 2.417, 27.391], [4.84, 2.415, 25.872], [3.471, 9.408, 27.334], [9.891, 3.897, 18.233], [1.027, 5.917, 27.397], [5.006, 5.34, 14.446], [6.28, 5.92, 27.391], [0.538, 5.601, 19.88], [9.68, 2.188, 23.628], [7.432, 4.167, 26.957], [3.47, 5.911, 27.345], [8.716, 3.508, 15.611], [0.713, 4.165, 25.585], [10.097, 2.417, 25.864], [3.3, 7.509, 23.29], [3.434, 0.665, 25.386], [5.96, 4.165, 25.576], [3.471, 2.407, 27.35], [4.768, 9.717, 23.688], [10.098, 5.917, 25.86], [1.776, 0.714, 21.702], [1.028, 2.414, 27.401], [10.063, 7.718, 21.789], [1.911, 2.471, 23.481], [4.178, 0.627, 21.47], [2.206, 9.319, 23.374], [3.184, 0.887, 23.319], [10.844, 2.244, 22.066], [0.674, 1.54, 19.476], [5.906, 5.588, 21.784], [5.961, 7.663, 25.566], [4.843, 5.913, 25.871], [3.437, 7.653, 25.386], [8.719, 2.42, 27.329], [8.69, 7.493, 23.317], [2.127, 7.46, 21.478], [2.058, 5.899, 23.508], [2.18, 7.662, 26.971], [2.178, 4.162, 26.977], [8.688, 4.167, 25.372], [2.058, 0.429, 11.906], [0.696, 9.355, 22.043], [8.687, 0.671, 25.372], [7.428, 0.667, 26.955], [9.966, 5.945, 23.626], [8.181, 4.12, 19.702], [8.719, 9.417, 27.322], [3.841, 7.117, 20.045], [0.457, 1.956, 16.588], [0.682, 5.996, 22.005], [3.435, 4.154, 25.393], [1.029, 9.414, 27.398], [4.844, 9.413, 25.863], [4.612, 4.472, 17.314], [2.18, 0.663, 26.973], [1.816, 1.802, 14.284], [0.716, 7.667, 25.577], [3.217, 4.18, 23.224], [6.28, 9.417, 27.385], [8.72, 5.921, 27.324], [8.55, 6.01, 20.403], [8.69, 7.665, 25.37], [4.435, 2.498, 23.652], [8.806, 0.674, 18.003], [5.958, 0.667, 25.57], [8.537, 0.51, 23.27], [2.699, 0.595, 19.795], [8.727, 8.895, 19.754], [1.237, 3.894, 19.396], [6.2, 0.668, 17.019], [0.461, 7.856, 15.838], [5.235, 9.625, 18.007], [3.92, 5.199, 21.468], [7.504, 9.168, 22.798], [2.416, 6.316, 15.298], [1.183, 6.419, 12.37], [1.017, 10.406, 9.765], [9.776, 0.419, 21.675], [10.1, 7.907, 13.99], [4.478, 0.934, 18.735], [7.734, 5.67, 18.066], [7.748, 0.695, 11.914], [6.287, 9.654, 19.897], [5.766, 9.842, 21.862], [8.133, 2.852, 11.794], [10.194, 5.925, 15.823], [5.849, 6.659, 20.046], [0.984, 9.488, 19.847], [1.651, 4.32, 17.042], [9.607, 8.079, 17.555], [4.337, 7.412, 17.961], [6.893, 3.026, 18.406], [2.115, 0.187, 17.787], [2.862, 5.64, 18.966], [4.707, 7.885, 21.873], [4.632, 5.82, 23.744], [5.362, 2.534, 17.32], [9.908, 9.423, 23.74], [2.17, 9.098, 14.744], [6.79, 4.012, 21.065], [3.645, 9.171, 19.642], [8.013, 7.315, 18.916], [3.213, 5.965, 16.978], [7.956, 8.484, 11.952], [1.497, 4.049, 21.654], [5.924, 3.009, 15.37], [10.372, 3.881, 16.124], [3.854, 6.264, 12.267], [6.822, 1.002, 22.345], [2.004, 0.74, 15.884], [10.18, 10.27, 18.626], [0.257, 9.907, 16.231], [9.691, 3.337, 20.789], [3.22, 1.709, 12.334], [7.167, 6.44, 22.988]]}, "run_times": ["melt and quench of 2 cells with the learned potential PET-MAD, 64 runs (192 atoms): 3,184 to 7,906 s each on 4 vCPUs (AMD EPYC, Intel Xeon).", "r²SCAN relaxation, 128 runs (192 atoms): 1,016 to 10,690 s each on 16 vCPUs (AMD EPYC, Intel Xeon).", "HSE06 single point, 4 runs (192 atoms): 844 to 1,442 s each on 16 vCPUs (AMD EPYC)."]}